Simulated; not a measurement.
{"formula": "Rb2BeGeBr6", "space_group": "R3", "property": "refractive index and optical absorption", "method": {"name": "r²SCAN+rVV10 by independent particles, moved to HSE06's gap, without excitons, local fields, phonons or spin–orbit coupling", "program": "dft", "known_error": "In our tests on 54 crystals with direct gaps over 1.2 eV, it missed the refractive index measured below the gap by 3% on average, while Abbe numbers were about a quarter too high, and absorption near the edge was often only half the measured."}, "notes": ["The onsets share the error of HSE06's gap. In our tests on 31 oxides and halides of Zn, Cd, Ga, In, Ge, Sn or Sb, HSE06's gap was nearly always narrower than the measured one, by 0.55 eV on average.", "Coordinates of k are in the reciprocal axes of the conventional cell.", "The remaining notes are on the crystal's structure and ground state.", "The gap of a halide in r²SCAN+rVV10 is typically 25 to 35% too narrow, by our tests."], "caution": "The crystal's structure or ground state is in some doubt; see the notes after the results.", "structure": {"cell": {"a": 7.494, "c": 20.635}, "sites": [["Rb", "3a", 0, 0, 0], ["Rb", "3a", 0, 0, 0.4985], ["Be", "3a", 0, 0, 0.2042], ["Ge", "3a", 0, 0, 0.7478], ["Br", "9b", 0.1383, 0.8042, 0.3538], ["Br", "9b", 0.1486, 0.3496, 0.8619]], "relaxed_in": "r²SCAN+rVV10", "starting_structure": "a calculated one from the Alexandria database"}, "values": {"refractive_index_at_long_wavelengths": 1.83, "electronic_permittivity": 3.36, "refractive_index_at_589_nm": 1.89, "refractive_index_at_589_nm_by_polarisation": {"across c": 1.91, "along c": 1.84}, "birefringence_at_long_wavelengths": 0.067, "birefringence_at_589_nm": 0.073, "abbe_number": 21, "onset_of_direct_absorption_at_1_per_μm_eV": 3.96, "onset_above_band_gap_eV": 0.24, "onset_of_direct_absorption_at_10_per_μm_eV": 4.16, "direct_absorption_at_589_nm_per_μm": 0, "efficiency_of_an_ideal_solar_cell_0.5_μm_thick_by_direct_absorption_percent": 0.0}, "ground_state": {"method": "r²SCAN+rVV10", "program": "dft", "energy_above_hull_meV_per_atom": 49, "magnetic_order": "none"}, "notes_on_the_results": {"notes": ["Every transition is moved up by 0.49 eV, which makes the least direct gap 3.94 eV, as in HSE06. The band gap in HSE06 is 3.72 eV, and without phonons nothing is absorbed between the two.", "The transition across r²SCAN+rVV10's least direct gap, at the zone-boundary point k = (0, 0, 1.5), is allowed: its Kane energy 2|p|²/m is 1.78 eV, as a mean over polarisations (0.00 across c and 5.3 along c).", "Some polarisation reaches 1 per μm at 3.94 eV, and at 4.07 eV all of them do, a spread of 0.14 eV. By axis, it is first reached at 4.07 eV across c and 3.94 eV along c.", "Up to 11 eV, the mean ε₂, smoothed by 0.1 eV, has peaks of 2.0 at 4.4 eV, 3.4 at 5.3 eV, 3.7 at 7.0 eV and 4.5 at 8.5 eV.", "The remaining notes are on the crystal's structure and ground state.", "The crystal's relaxation moved far from the starting structure."]}, "run_times": {"this_property": ["HSE06 single point with band energies (10 atoms, 16 k-points, bands at 4 k-points): 21 s on 16 vCPUs (Intel Xeon).", "r²SCAN+rVV10 single point with independent-particle optics (10 atoms, 4×4×4 k-mesh, 96 bands, k·p interpolation between the k-points): 68 s on 4 vCPUs (Intel Xeon).", "r²SCAN+rVV10 single point with independent-particle optics (10 atoms, 4×4×4 k-mesh, 1 k-point for the optics, 24 empty bands): 78 s on 4 vCPUs (Intel Xeon).", "Together these used 15 vCPU-minutes."]}}